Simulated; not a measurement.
{"formula": "Bi2S3", "space_group": "Pnma", "property": "the electronic and static permittivities, Born charges and optical vibrations at Γ", "method": {"name": "the dielectric response, starting from the crystal as relaxed in RPBE", "program": "our DFT code", "run_in": "RPBE", "as_run": ["Our DFT code calculated the response to a field and the vibrations at Γ by perturbation theory in RPBE, for the relaxed crystal."], "by_quantity": ["birefringence: RPBE, of the electrons alone, at long wavelengths; in size", "refractive index: RPBE, of the electrons alone, at long wavelengths"], "in_general": "Perturbation theory gives the electronic permittivity and, except in most magnets, the Born charges. Where it can't take the ground state's functional, another stands in. Harmonic vibrations give the ions' part. Against measurements, r²SCAN's electronic permittivity was typically 5% off (HSE06's 2%), at worst 31% high or 66% low, and the top frequency 3%. Across 120 crystals, r²SCAN's static permittivity was typically 4% off below 20, and 21% above. Our DFT code gives the electrons' response and force constants. A repeat uses VASP. Our own scripts take slopes where runs give only forces or Berry phases, impose symmetry and sum rules, find the modes, and apply Gonze and Lee's formulas."}, "notes": ["Our DFT code calculated the response to a field and the vibrations at Γ by perturbation theory in RPBE, for the relaxed crystal."], "caution": "Some of these results are doubtful; see the notes after them.", "values": {"electronic_permittivity": 7.21, "static_permittivity": 37.3, "refractive_index": 2.686, "birefringence": 1.229, "lowest_optical_vibration_at_Γ_in_cm⁻¹": -6, "highest_vibration_at_Γ_without_the_longitudinal_shift_in_cm⁻¹": 295, "highest_vibration_at_Γ_with_the_longitudinal_shift_in_cm⁻¹": 296}, "structure": {"cell": {"a": 15.771, "b": 4.073, "c": 10.956}, "sites": [["Bi", "4c", 0.0338, 0.25, 0.1573], ["Bi", "4c", 0.387, 0.25, 0.9628], ["S", "4c", 0.034, 0.25, 0.6402], ["S", "4c", 0.1704, 0.25, 0.3168], ["S", "4c", 0.3956, 0.25, 0.5333]], "relaxed_in": "RPBE", "starting_structure": "a measured one from the Crystallography Open Database"}, "notes_on_the_results": {"notes": ["Electronic permittivity ε∞, with the ions held: 3.59 along a, 9.76 along b and 8.29 along c, with a mean of 7.21. Well below the gap and above the vibrations, the mean gives a refractive index of 2.686, and the birefringence is 1.229. Light that passes straight through the layers has indices of 2.879 and 3.124, which differ by 0.245.", "Born charges in e, as means over directions: Bi1 +4.13 (principal values +0.81, +5.33 and +6.24), Bi2 +3.43 (principal values +1.13, +3.38 and +5.79), S1 −2.42 (principal values −3.42, −3.14 and −0.70), S2 −2.58 (principal values −3.72, −3.27 and −0.74), S3 −2.56 (principal values −3.98, −3.06 and −0.64).", "Static permittivity, with the ions free and the cell held: 4.91 along a, 49.4 along b and 57.5 along c, with a mean of 37.3. For a field straight across the layers it is 4.91. Of the 30.1 that the ions add to the mean, 12.3 comes from the vibration at 98 cm⁻¹ (kinetic energy 84% S and 16% Bi), 8.48 from that at 60 cm⁻¹ (75% Bi and 25% S) and 5.26 from that at 110 cm⁻¹ (74% S and 26% Bi). No mean frequency of the polar vibrations is given, since the lowest vibration came out imaginary.", "Optical vibrations at Γ, without the longitudinal shift, run from 6i to 295 cm⁻¹, and number 57. The lowest one's kinetic energy is 81% Bi and 19% S, and the highest one's 87% S and 13% Bi. With the field that a long polar wave brings, the highest frequency in any direction is 296 cm⁻¹.", "The lowest frequency is too near zero to tell whether the crystal would distort, since for such a vibration a real one under 20 cm⁻¹ can't be told from an imaginary one.", "By site, the lowest vibration's kinetic energy is 40% Bi2 and 40% Bi1."], "on_the_method": {"caveats": ["No mean frequency of the polar vibrations is given, since the lowest vibration came out imaginary.", "The lowest frequency is too near zero to tell whether the crystal would distort, since for such a vibration a real one under 20 cm⁻¹ can't be told from an imaginary one.", "Its layers, chains or molecules are all but unbound in this functional, so its volume probably depends on where the relaxation stopped."]}}, "run_times": {"this_calculation": ["Our DFT code, RPBE DFPT Γ-point phonons, permittivity and Born charges with their ground state (20 atoms, 24 k-points, 128-point k-mesh for the field's response in a reduced basis): 7.8 min on 16 vCPUs (Intel Xeon).", "Our DFT code, RPBE DFPT permittivity and Born charges with their ground state (20 atoms, 84 k-points, 336-point k-mesh for the field's response in a reduced basis): 5.4 min on 16 vCPUs (Intel Xeon).", "Our DFT code, RPBE DFPT Γ-point phonons with their ground state (20 atoms, 84 k-points): 17 min on 16 vCPUs (Intel Xeon).", "Together these used 8.0 vCPU-hours."]}}